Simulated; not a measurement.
{"property": "XPS core-level shifts at a defect", "host": "wurtzite GaN", "formula": "GaN", "space_group": "P6_3mc", "defect": "As on a site of N next to B on a site of Ga", "symbol": "As_N–B_Ga(0)", "charge": 0, "series": ["Core-level shifts of As in wurtzite GaN", "Core-level shifts of B in wurtzite GaN", "Core-level shifts of the host's atoms around a guest on a site of N next to B on a site of Ga in wurtzite GaN"], "method": "Every value is calculated by DFT, and not measured, in the plane-wave PAW program VASP 6.6.1. The cell has 156 sites, on a lattice from r²SCAN in our DFT code, with one mean-value k-point, a cutoff of 410 eV, a finer grid for the density than usual and the PAW files As_GW, B_GW, Ga_d_GW and N. The start is the lowest state of this charge in an earlier search of many sites, shapes and spins, in r²SCAN and HSE06. Its relaxation is in the meta-GGA r²SCAN, as a closed shell. That state's bonds, charges and core levels are used to choose at most three atoms, within 5.5 Å of the defect. On that structure, r²SCAN, the screened hybrid HSE06 and the GGA PBEsol give each one's binding energy as the difference of two total energies (ΔSCF), without and with a whole core hole. Its electron leaves the cell, the valence electrons relax, and the atoms and the other core electrons are held. The hole has no spin, and there is no spin–orbit coupling. Such an energy holds a constant of the PAW file, so only its shift is given, from a reference in the same supercell. Our own code aligns each cell with the perfect one by its far atoms' core levels, and takes out the potential of a charged defect's images, as Kumagai and Oba's point charges (Phys. Rev. B 89, 195205) in the crystal's calculated static permittivity. Bader charges are from critic2, with the smooth valence density summed in the whole density's basins, so they can differ from all-electron ones. The warm-ups start from neutral atoms' density, which in a charged cell draws a harmless warning from VASP's mixer (BRMIX).", "definitions": "A positive shift is to a higher binding energy. It's that between two peaks of one sample, with one Fermi level, in the limit of few defects. A defect that moves the Fermi level also moves all the peaks together, which isn't counted. A charged defect's own potential is counted, with no screening by free carriers or by a nearby defect of the other sign. The initial-state part is from the Kohn–Sham core level in the ground state, and the screening part is the rest, which is negative where the electrons screen the hole better than at the reference. The final state is the one that an SCF with a closed shell reached, and there are no satellites, widths or intensities. Few atoms lie beside a dilute defect, so a shift doesn't show that its peak could be seen. A small v is a vacancy.", "lab_check": "This method missed its lab check, whose mark was a mean miss of 25%. On 36 shifts of a host's atom with one or two known bonds changed, r²SCAN's mean miss was 0.63 eV, or 56% of the measured shifts' mean size (59% in HSE06 and 52% in PBEsol). Of the 34 that were measured at 0.3 eV or more, it gave 33 the right sign and 1 almost no shift, but it gave the smaller shift of Si–H in silicon the wrong sign. All are lines of O, C, Si, Ge or As, so no metal's line was checked, and none was measured at a lone defect in a bulk crystal. They are of the same bond at a surface, at an interface or in a film, where its strain, screening and charge differ. Our shift was too large in 13 of the 14 where our defect was charged (mostly O–H), and too small in 15 of the 22 where it was neutral. On 6 shifts between two forms of a guest, mostly in heavily doped or implanted samples, r²SCAN's mean miss was 2.55 eV (89%), with every sign right. Most of that miss is from two shifts in SiO₂ between forms of opposite charge, which it made about 2.5 times too large.", "known_error": "In our tests in r²SCAN, a cell about twice as large moved 35 shifts at 16 charged defects by a mean 0.02 eV (1.5% of their mean size) and at most 0.08, and 12 shifts at 6 neutral ones by a mean 0.04 eV (6%) and at most 0.15, at a deep defect in silicon. A cutoff of 600 eV with harder PAW files for the light elements moved 20 shifts by a mean 0.01 eV (0.7%). Like atoms' core levels in the perfect cells differ by up to 0.04 eV, and mostly by under 0.01, so a shift of under 0.1 eV means little. Searching 61 defects again, with three times the random moves, found a lower state at 7 of their 183 stable charges (4%).", "notes": ["This PAW file for As freezes the shallow 3d shell that holds the hole, which can put its shifts off, above all beside O or F. ", "In our test on one pair of gas molecules, the frozen core of this PAW file for B made the B 1s shift 7% larger than all-electron ΔSCF's in PySCF."], "lines": [{"line": "As 3d", "atom": "As1", "which": "the defect's own As", "neighbours_in_r²SCAN": "1 B at 2.02 Å and 3 Ga at 2.28 Å", "Bader_charge_in_r²SCAN_e": -0.88, "against": "the line of As_Ga(+2) in the same crystal", "shift_eV": {"r²SCAN": -5.06, "HSE06": -5.14, "PBEsol": -4.68}, "agreement_between_methods": "The three methods agree on the sign. They span 0.46 eV, or 9% of their mean size.", "parts_in_r²SCAN_eV": {"initial_state": -5.13, "screening": 0.07}, "alignment_and_images_included_in_r²SCAN_eV": -0.67, "reference_sites_in_r²SCAN": [{"neighbours": "4 N at 1.83 to 1.84 Å", "Bader_charge_e": 2.1}]}, {"line": "B 1s", "atom": "B2", "which": "the defect's own B", "neighbours_in_r²SCAN": "3 N at 1.63 to 1.65 Å and 1 As at 2.02 Å", "Bader_charge_in_r²SCAN_e": 1.86, "against": "the line of B_Ga(0) in the same crystal", "shift_eV": {"r²SCAN": -0.79, "HSE06": -0.81, "PBEsol": -0.75}, "agreement_between_methods": "The three methods agree on the sign. They span 0.06 eV, or 8% of their mean size.", "parts_in_r²SCAN_eV": {"initial_state": -0.49, "screening": -0.3}, "alignment_and_images_included_in_r²SCAN_eV": 0.07, "reference_sites_in_r²SCAN": [{"neighbours": "4 N at 1.66 to 1.68 Å", "Bader_charge_e": 2.17}]}, {"line": "Ga 2p", "atom": "Ga7", "which": "the Ga whose bonds the defect changes most, or one of several such, which is on or near a site of its own, 2.3 Å from the nearest part of the defect", "neighbours_in_r²SCAN": "3 N at 1.93 to 1.94 Å and 1 As at 2.28 Å", "Bader_charge_in_r²SCAN_e": 1.39, "against": "the line of Ga in the perfect crystal", "shift_eV": {"r²SCAN": -0.2, "HSE06": -0.21, "PBEsol": -0.18}, "agreement_between_methods": "The three methods agree on the sign. They span 0.03 eV, or 15% of their mean size.", "parts_in_r²SCAN_eV": {"initial_state": 0.04, "screening": -0.24}, "alignment_and_images_included_in_r²SCAN_eV": 0.01, "reference_sites_in_r²SCAN": [{"neighbours": "4 N at 1.95 Å", "Bader_charge_e": 1.61}]}], "structure_in_r²SCAN": {"shape": "One As lies on a 4-fold site of N, with 1 B at 2.02 Å, 3 Ga at 2.28 Å and 3 N at 2.87 to 2.90 Å. One B lies 0.31 Å from a 4-fold site of Ga, with 3 N at 1.63 to 1.65 Å and 1 As at 2.02 Å. Those two atoms are 2.02 Å apart.", "largest_force_eV_per_Å": 0.03, "triplet_above_the_closed_shell_at_this_structure_and_k_point_eV": 2.91, "nearest_and_most_shifted_atoms": {"columns": "atom, x, y and z (Å from the defect's middle), Bader charge (e), and initial-state shift (eV; As 3d, B 1s, Ga 2p and N 1s) from its own site in the perfect crystal, or for one of the defect's own atoms from its reference", "rows": ["As1 -0.822 -0.476 -0.349 -0.88 -5.13", "B2 0.822 0.476 0.349 +1.86 -0.49", "N3 0.676 1.978 -0.270 -1.74 +0.27", "N4 2.050 -0.400 -0.271 -1.74 +0.27", "N5 0.661 0.385 1.985 -1.73 +0.22", "Ga6 -1.012 -2.642 0.333 +1.40 +0.04", "Ga7 -2.792 0.445 0.331 +1.39 +0.04", "Ga8 -1.021 -0.584 -2.617 +1.42 +0.03", "Ga9 3.765 0.373 0.266 +1.60 -0.01", "Ga10 2.199 3.084 0.264 +1.60 -0.01", "Ga11 2.175 -0.561 2.800 +1.61 +0.03", "Ga12 0.596 2.170 2.801 +1.61 +0.03", "Ga13 -0.986 -0.566 2.728 +1.61 +0.26", "Ga14 -0.980 3.004 0.263 +1.61 +0.17", "Ga15 2.119 -0.537 -2.286 +1.61 +0.14", "Ga16 0.590 2.110 -2.284 +1.61 +0.14", "Ga17 2.109 -2.352 0.260 +1.61 +0.17", "N18 0.606 0.354 -3.091 -1.61 -0.17"]}, "references": {"As_Ga(+2)": "One As lies on a 4-fold site of Ga, with 4 N at 1.83 to 1.84 Å.", "B_Ga(0)": "One B lies on a 4-fold site of Ga, with 4 N at 1.66 to 1.68 Å."}, "primitive_cell_Å": ["3.1839 0.0000 0.0000", "-1.5920 2.7574 0.0000", "0.0000 0.0000 5.1846"], "supercell_matrix": [[3, -1, 1], [-2, -3, 2], [1, -2, -2]], "nearest_image_Å": 12.6}, "run_times": ["r²SCAN relaxation in VASP, with core levels and a triplet's single point, 3 runs (156 atoms): 773 to 1,503 s each on 16 vCPUs (AMD EPYC, Intel Xeon).", "r²SCAN relaxation of the perfect cell in VASP, with core levels (156 atoms): 701 s on 16 vCPUs (AMD EPYC).", "r²SCAN single point in VASP, and its Bader charges in critic2, 4 runs (156 atoms): 484 to 605 s each on 16 vCPUs (AMD EPYC).", "r²SCAN single points without a core hole and with each, in VASP, from a semilocal warm-up, 5 runs (156 atoms): 958 to 1,845 s each on 16 vCPUs (AMD EPYC).", "HSE06 single point without a core hole, in VASP, from a semilocal warm-up, 4 runs (156 atoms): 2,065 to 3,015 s each on 16 vCPUs (AMD EPYC, Intel Xeon).", "HSE06 single point with a core hole, in VASP, from a semilocal warm-up, 7 runs (156 atoms): 1,604 to 3,550 s each on 16 vCPUs (AMD EPYC, Intel Xeon).", "PBEsol single points without a core hole and with each, in VASP, from a semilocal warm-up, 5 runs (156 atoms): 443 to 939 s each on 16 vCPUs (AMD EPYC).", "PBEsol single point without a core hole, in VASP, from a semilocal warm-up (156 atoms): 181 s on 16 vCPUs (Intel Xeon)."]}